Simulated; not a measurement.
{"formula": "ZnGaON", "space_group": "Pca2_1", "property": "point defect", "of": {"defect": "Mg on Ga's site"}, "method": {"name": "HSE06 supercell at one k-point, with the atoms held where r²SCAN left them after a search in PBEsol, and corrected for its size", "program": "VASP 6.6.1, with our DFT code for the band gap and the permittivities, and pydefect 0.10.1 for the correction", "known_error": "Only two deep acceptors' levels were checked, which were 0.06 and 0.13 eV deeper than measured; it binds localised holes less deeply than our study in r²SCAN, by up to 2 eV in the widest gaps."}, "notes": ["Charges from +1 to −1 were calculated, in a supercell of 64 atoms whose images lie 10.0 Å apart. There, at one mean-value k-point, away from Γ, VASP relaxed ten defect structures with PBEsol, and then, with r²SCAN, the best at each charge that the defect held. A relaxation stops, often at its first step in the second functional, once it is predicted to gain under 4 meV more in the first or 8 meV in the second, and that gain is counted. One that runs out of steps may have up to 50 meV left. The size correction (after Kumagai and Oba) uses a static permittivity of 9.0 to 10.6 by axis.", "Only the nearest neighbours are listed, so longer bonds may be left out.", "The remaining notes are on the crystal's structure and ground state.", "The gap of an oxide of Zn, Cd, In or tetravalent Sn in r²SCAN is often half the real one."], "caution": "Some of these results are doubtful; see the notes after them.", "values": {"host_band_gap_eV": 2.68, "stable_charges": [0, -1], "further_charges_may_be_stable": true, "transition_levels": [{"charges": "0/-1", "above_valence_band_eV": 0.65, "below_conduction_band_eV": 2.02}]}, "structure": {"cell": {"a": 5.561, "b": 6.41, "c": 5.206}, "sites": [["Zn", "4a", 0.0792, 0.1336, 0], ["Ga", "4a", 0.0876, 0.6168, 0.0008], ["O", "4a", 0.0735, 0.1325, 0.3904], ["N", "4a", 0.0905, 0.6184, 0.3694]], "relaxed_in": "r²SCAN", "starting_structure": "a calculated one from the Open Quantum Materials Database"}, "ground_state": {"method": "r²SCAN", "program": "our DFT code", "energy_above_hull_meV_per_atom": 10, "magnetic_order": "none"}, "notes_on_the_results": {"notes": ["VASP then ran HSE06 on two of the defect's structures and on the perfect cell, with the atoms held. Those are the states that were stable in r²SCAN or might become so, and the hybrid hasn't tested any other charge. The valence-band top is the perfect cell's highest level, moved by r²SCAN's step from its k-point to the true top, and the gap of 2.7 eV is HSE06's by our DFT code.", "As the Fermi level rises through the gap, the defect's charge goes from 0 to −1. (0/−1) lies 0.65 eV above the valence-band top and 2.02 eV below the conduction-band bottom. No positive state was found to be stable in the gap (but no starting structure put a second hole into the first one's distortion).", "Counting from the valence-band top, the study from r²SCAN's energies, in the same gap, has (0/−1) at 0.81 eV. That study's energy at a charge of 0 isn't plain r²SCAN's, whose self-interaction tends to spread a carrier. The trapped hole's energy is taken from its orbital, as calculated in the same structure without that carrier.", "At a charge of −1, it has 1 O at 1.96 Å and 3 N at 2.02 Å, where Ga had 3 N at 1.92 Å and 1 O at 1.93 Å. At a charge of 0, with one unpaired electron and 55% of the atoms' spin on one N, it has 1 O at 1.94 Å and 3 N at 2.00 to 2.13 Å, where Ga had 3 N at 1.92 Å and 1 O at 1.93 Å.", "With self-interaction taken out, the study in r²SCAN traps a hole 0.81 eV from the valence-band top, at a charge of 0. Methods can differ by half an eV or more on such a carrier, even on one structure.", "HSE06 often makes so wide a gap too narrow, by a few tenths of an eV or, in the widest, by over 2 eV, so levels may lie further from one edge or both than is given, and one just inside the true gap may be missed.", "The remaining notes are on the crystal's structure and ground state.", "The crystal lies 10 meV per atom above another structure of this formula, one from our own calculations in space group P3m1."]}, "run_times": {"this_property": ["Our DFT code, r²SCAN single point (16 atoms, 48 k-points): 11 s on 4 vCPUs (AMD EPYC).", "Our DFT code, HSE06 single point (16 atoms, 54 k-points): 50 s on 16 vCPUs (AMD EPYC).", "Our DFT code, r²SCAN single point with band energies (16 atoms, 108 k-points, bands at 4 k-points): 19 s on 4 vCPUs (AMD EPYC).", "Our DFT code, r²SCAN DFPT Γ-point phonons, permittivity and Born charges with their ground state (16 atoms, 96 k-points, further k-points of its own for the field's response): 70 s on 16 vCPUs (AMD EPYC).", "pydefect, finite-size charge corrections, 16 runs: 2 to 3 s each on 4 vCPUs (AMD EPYC), summing to 39 s.", "Its runs, timed or not, include those on the perfect crystal, and the semilocal search for the defect's structures."]}}